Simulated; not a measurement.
{"formula": "Hf6CrAs2", "space_group": "P-62m", "property": "altermagnetism and spin splitting", "method": {"name": "r²SCAN", "program": "dft", "known_error": "Its classing of a given order agreed with a second analysis for all 137 antiferromagnets in our tests, so it is as sure as the calculated order and structure."}, "notes": ["The values leave out spin–orbit coupling.", "The remaining notes are on the crystal's structure and ground state.", "r²SCAN puts the magnetic metals Cr, Fe and Co too low in energy beside many of their compounds, so one that has been made can seem unstable, most of all where that element is among its competing phases.", "r²SCAN can give a metal moments that are too large, or that the real one lacks, and can choose the wrong order."], "structure": {"cell": {"a": 7.401, "c": 3.629}, "sites": [["Hf", "3f", 0.4082, 0, 0], ["Hf", "3g", 0.7496, 0, 0.5], ["Cr", "1a", 0, 0, 0], ["As", "2d", "1/3", "2/3", 0.5]], "relaxed_in": "r²SCAN", "starting_structure": "a calculated one from the Open Quantum Materials Database"}, "values": {"is_altermagnet": false, "largest_spin_moment_within_a_sphere_μB": 2.04}, "ground_state": {"method": "r²SCAN", "program": "dft", "energy_above_hull_meV_per_atom": 89, "magnetic_order": "antiferromagnetic"}, "notes_on_the_results": {"notes": ["In the calculated order, spins are parallel out to 7.26 Å, and opposed in 2/3 of the Cr–Cr pairs at 7.40 Å and in 2/3 at 8.24 Å. The real crystal's pattern can be another.", "It isn't an altermagnet, since a translation takes one spin's atoms to the other's, which makes the two spins' bands the same at every k-point. None of the orders that were searched is one."]}}